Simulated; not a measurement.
{"property": "migration barrier of a dopant or an impurity", "host": "Ni", "host_structure": "fcc", "guest": "Zr", "defect": "Zr on a site of Ni, paired with a vacancy of Ni", "definition": "The highest point of the lowest path that was found on which the guest can travel without end in at least one direction, counted from the defect's lowest form (a form is a relaxed local minimum). As for diffusion in equilibrium, the path needn't pass through that form, though a guest that starts there has to get out of it first. Only paths on which the vacancy stays within 3.5 Å of the guest's site count, so the path has any way that the vacancy needs round the guest as well as their exchange. It leaves out the energy to form the vacancy.", "method": "Plane-wave PAW DFT in our DFT code, on the host's r²SCAN lattice, with the supercell fixed and all atoms free. Forms were relaxed from many starts and joined by climbing-image elastic bands, in r²SCAN at 420 eV, in 108 sites with 2×2×2 k-points. In all it took 13 relaxations and 8 bands in r²SCAN. r²SCAN's barrier is from single points on the deciding structures, at 520 eV with 5×5×5 k-points. The moments were free, from one start in which none was reversed. There is no zero-point, thermal, spin–orbit or added dispersion term.", "known_errors": "r²SCAN missed 10 measured activation energies of solutes in Cu and Al by 0.23 eV on average (at worst 0.56 too low). No other host was checked. The search can miss a lower form or path. A second one, with other random starts and twice the effort, moved 3 of 97 barriers by over 0.1 eV. VASP, on the same structures, came within 0.02 eV of 18 r²SCAN barriers of closed-shell defects in hosts with a gap, on average, and 0.11 at worst.", "migration_barrier_eV": {"r2SCAN": 1.42}, "r2SCAN_barrier_is_for_travel": "in all three dimensions", "highest_hop_in_which_the_guest_moves": {"top_over_the_lowest_form_eV": {"r2SCAN": 0.18}, "top_over_its_own_lower_end_in_r2SCAN_as_relaxed_eV": 0.19}, "diffusion_by_thermal_vacancies": {"about": "The activation energy is the formation energy, less the binding (positive if they attract), plus the migration barrier, all in r²SCAN.", "r2SCAN_vacancy_formation_eV": 1.52, "r2SCAN_binding_of_the_lowest_pair_eV": 0.48, "r2SCAN_activation_energy_eV": 2.45}, "directions": {"about": "These are r²SCAN's as relaxed, and those by extent count from form A. Directions and planes are in the conventional cell, and stand for their equivalents, which together may span more dimensions than one path does. All but the lowest had a lighter search, and so are upper bounds.", "r2SCAN_barriers_by_extent_of_travel_eV": {"in all three dimensions": 1.39}}, "path": {"about": "Structures and energies here are r²SCAN's as relaxed, before the final single points, and energies count from form A. A letter stands for all of a form's copies by symmetry, and a hop may be taken either way. Up to five of the lowest forms are listed, with those on the path. Other atoms than those named may lie well off their sites.", "forms": {"A": {"r2SCAN_energy_eV": 0.0, "is": "Zr 0.4 Å from a site of Ni, with a site of Ni empty 2.5 Å from its own. Nearest to the guest are 11 Ni at 2.45 to 2.81 Å."}, "B": {"r2SCAN_energy_eV": 0.56, "is": "Zr on a site of Ni, with a site of Ni empty 3.5 Å from its own. Nearest to the guest are 12 Ni at 2.54 to 2.55 Å."}}, "hops": [{"hop": 1, "between": ["A", "B"], "largest_moves": "Ni by 2.4 Å", "r2SCAN_energies_along_it_eV": [0.0, 0.39, 1.12, 1.39, 1.21, 0.77, 0.56], "is_the_highest": true}, {"hop": 2, "between": ["A", "A"], "largest_moves": "Zr by 1.7 Å", "r2SCAN_energies_along_it_eV": [0.0, 0.11, 0.19, 0.11, 0.0]}], "a_sequence_of_hops_that_repeats": [1, 1, 2], "at_the_highest_saddle": "Nearest to the guest are 12 Ni at 2.49 to 2.65 Å."}, "r2SCAN_as_relaxed_by_sites_in_the_supercell_eV": {"108": 1.39}, "structures": {"about": "The cells are the host's r²SCAN ones. The atoms are those within 4.5 Å of the guest, in Å from it, as r²SCAN relaxed them. The saddle needn't lie beside the lowest form.", "space_group": "Fm-3m (225)", "conventional_cell_ang": [[3.478, 0.0, 0.0], [0.0, 3.478, 0.0], [0.0, 0.0, 3.478]], "supercell_ang": [[0.0, -10.433, 0.0], [-10.433, 0.0, 0.0], [0.0, 0.0, -10.433]], "lowest_form": ["Zr 0.00 0.00 0.00", "Ni -1.55 -0.28 -1.88", "Ni 0.28 1.55 -1.88", "Ni -1.55 -0.28 1.88", "Ni 0.28 1.55 1.88", "Ni -1.53 -2.05 0.00", "Ni 2.05 1.53 0.00", "Ni 0.25 -2.02 -1.76", "Ni 2.02 -0.25 -1.76", "Ni 0.25 -2.02 1.76", "Ni 2.02 -0.25 1.76", "Ni 1.98 -1.98 0.00", "Ni -3.16 -0.24 0.00", "Ni 0.24 3.16 0.00", "Ni 0.27 -0.27 -3.49", "Ni 0.27 -0.27 3.49", "Ni 0.26 -3.73 0.00", "Ni 3.73 -0.26 0.00", "Ni -3.19 1.47 -1.73", "Ni -1.47 3.19 -1.73", "Ni -3.19 1.47 1.73", "Ni -1.47 3.19 1.73", "Ni -1.49 1.49 -3.50", "Ni -1.49 1.49 3.50", "Ni -3.23 -2.01 -1.75", "Ni -3.23 -2.01 1.75", "Ni 2.01 3.23 -1.75", "Ni 2.01 3.23 1.75", "Ni -1.49 -2.03 -3.51", "Ni 2.03 1.49 -3.51", "Ni -1.49 -2.03 3.51", "Ni 2.03 1.49 3.51", "Ni -1.48 -3.75 -1.74", "Ni 3.75 1.48 -1.74", "Ni -1.48 -3.75 1.74", "Ni 3.75 1.48 1.74", "Ni 2.00 -2.00 -3.47", "Ni 2.00 -2.00 3.47", "Ni -3.18 3.18 0.00"], "highest_saddle": ["Zr 0.00 0.00 0.00", "Ni -1.66 -0.10 1.85", "Ni -1.66 -0.10 -1.85", "Ni -1.67 -1.90 0.00", "Ni 1.81 1.77 0.00", "Ni 0.14 1.69 -1.92", "Ni 0.14 1.69 1.92", "Ni 0.13 -1.88 -1.78", "Ni 0.13 -1.88 1.78", "Ni 1.90 -0.08 -1.78", "Ni 1.90 -0.08 1.78", "Ni -0.90 2.47 0.00", "Ni 1.89 -1.85 0.00", "Ni -3.28 -0.06 0.00", "Ni 0.14 -0.11 -3.50", "Ni 0.14 -0.11 3.50", "Ni 3.58 -0.07 0.00", "Ni 0.13 -3.59 0.00", "Ni -3.30 1.65 1.73", "Ni -3.30 1.65 -1.73", "Ni -3.36 -1.84 -1.74", "Ni -3.36 -1.84 1.74", "Ni -1.63 1.65 -3.53", "Ni -1.63 1.65 3.53", "Ni -1.63 3.44 -1.89", "Ni -1.63 3.44 1.89", "Ni 1.85 3.40 -1.75", "Ni 1.85 3.40 1.75", "Ni -1.62 -1.86 -3.49", "Ni -1.62 -1.86 3.49", "Ni -1.62 -3.60 -1.73", "Ni -1.62 -3.60 1.73", "Ni 1.91 1.65 -3.51", "Ni 1.91 1.65 3.51", "Ni 3.60 1.66 -1.72", "Ni 3.60 1.66 1.72", "Ni 1.88 -1.84 -3.48", "Ni 1.88 -1.84 3.48", "Ni 1.87 -3.58 -1.73", "Ni 1.87 -3.58 1.73", "Ni 3.61 -1.83 1.73", "Ni 3.61 -1.83 -1.73"]}, "warnings_in_any_run_including_those_set_aside": {"cutoff_below_recommended": "The cutoff of 420 eV is below the recommended 500 eV."}, "run_times": ["a stretch of the search, which is many r²SCAN relaxations and elastic bands, in our DFT code, 2 runs (107 atoms): 850 to 6,277 s each on 32 vCPUs (AMD EPYC).", "r²SCAN single point, at the higher cutoff and on the finer mesh, in our DFT code, 3 runs (107 atoms): 183 to 233 s each on 16 vCPUs (AMD EPYC, Intel Xeon).", "r²SCAN single point, at the higher cutoff and on the finer mesh, in our DFT code, 6 runs (107 atoms): 783 to 1,181 s each on 32 vCPUs (AMD EPYC, Intel Xeon).", "r²SCAN relaxation and single point of a cell without the pair, in our DFT code, 3 runs (107 to 108 atoms): 285 to 460 s each on 16 vCPUs (AMD EPYC).", "r²SCAN relaxation and single point of a cell without the pair, in our DFT code, 6 runs (107 to 108 atoms): 862 to 2,477 s each on 32 vCPUs (AMD EPYC, Intel Xeon)."]}